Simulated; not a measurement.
{"material": "amorphous SiO₂/largely crystalline HfO₂ with an oxide layer of 75% Rb and 25% Ge", "family": "dipole layers between amorphous silica and largely crystalline hafnia", "design": {"dopant": "Rb", "codopant": "Ge", "share": 25}, "added_cations_1e14_per_cm2": {"Ge": 1.81, "Rb": 5.44}, "method": "Learned potentials made this structure. NEP89 quenched the two films, and PET-MAD relaxed them, and then, with every mass set to 25 u, melted the middle of the stack at 5000 K, held it at 3200 K for 4.5 ps, cooled it to 1400 K in 9 ps and then to 100 K, and relaxed it. r²SCAN at 500 eV (PAW, Γ point, dipole correction) then relaxed it for up to 12 steps, towards 0.12 eV/Å. Atoms tagged 0 stayed where the potentials put them, and those tagged 2 moved as one body. The undoped stacks' and crystalline oxides' values were calculated beforehand in the DFT code, with the same PAW files. A threshold shift is the vacuum step of a blank, which is the same stack with a layer of HfO₂, less this stack's.", "check_against_measurements": "This method missed its check: for six elements, differences between mean shifts were 0.32 V off, where 0.25 was allowed and predicting no change gives 0.44. That supports a large change's direction, and not its size. The other quantities are unchecked. No measured shift was compared for Ge. No measured shift was compared for Rb.", "limits": "There is no silicon channel, gate metal or fixed charge, and the layer was put at the interface by hand. The potentials have no explicit long-range electrostatics. PET-MAD's energies favour large dipoles more than r²SCAN's do, so it probably exaggerates differences between layers. The slab's free faces can set its gap. The melt's height is fixed by an assumed volume for each oxide, which the added thickness mostly repeats.", "note": "This is one small glass. Its step scatters from glass to glass by 0.6 to 1.2 V, depending on the layer, so only the mean of many is a prediction. A state's shares are as the DFT code divides it among the atoms, and another division would give other shares.", "zero_of_the_shifts": "The blank only adds HfO₂ to HfO₂, which should shift nothing, yet its vacuum step lies 0.26 ± 0.05 V from that of the stack with no layer, for an unknown cause. So the zero of these shifts is unsure by about that much, and those from the blank were mostly more negative than the measured ones.", "threshold_shift_of_all_cells_V": {"mean": -1.638, "standard_error": 0.102, "cells": 123, "mean_from_the_stack_with_no_layer": -1.373}, "r2SCAN": {"vacuum_step_hafnia_less_silica_eV": -0.85, "slab_gap_eV": 3.406, "highest_filled_state_shares": {"O": 0.92, "Si": 0.05, "Hf": 0.0, "Rb": 0.03, "Ge": 0.0}, "lowest_empty_state_shares": {"O": 0.58, "Si": 0.0, "Hf": 0.09, "Rb": 0.08, "Ge": 0.26}, "threshold_shift_V": -0.157, "largest_force_left_eV_per_angstrom": 1.895, "dopants": {"Ge": {"effective_coordination_number": 3.57, "oxygen_bond_angstrom": 1.771, "share_of_its_oxygens_on_Si": 0.0, "share_of_its_oxygens_on_Hf": 1.0}, "Rb": {"effective_coordination_number": 5.72, "oxygen_bond_angstrom": 2.92, "share_of_its_oxygens_on_Si": 0.38, "share_of_its_oxygens_on_Hf": 0.65}}, "Si_O_Si_bridges": 46, "oxygens_on_one_Si": 4, "O_O_bonds": 0}, "structure_from_the_learned_potentials": {"cell_angstrom": [10.5, 10.5, 29.0], "elements": "O Si O Si O O O O O O Si O Si O O O O Si O Si O O O Si O O Si O O O O Si Si Si O O Si O Si O O O O O O O Si Si Si O Si O Si Si O Si O O O O Si O Si Si O O O O O O Si O O Hf O O Hf Hf Hf Hf O Hf O O Hf O Hf Hf Hf Hf O Hf O O O Hf O O Hf Hf O O O O O O O O O O O Hf Hf O O O O O Hf O Hf Hf O Hf Hf O O O Hf O O O O O O O Hf O O O O O O O Rb O Ge O O Rb O O O Rb Ge Rb Rb O Rb", "tags": "011100111010010010100100011001100000111000110001110100000111101111111011211212222112122221111221122112222122121211212221211211122221121111121211111111111111111", "positions_angstrom": [[3.092, 1.121, 7.44], [10.208, 8.19, 10.778], [5.273, 5.904, 9.721], [7.471, 8.761, 11.052], [2.183, 6.984, 5.648], [3.866, 6.94, 7.689], [1.915, 2.415, 9.203], [9.782, 9.403, 9.757], [1.543, 3.697, 11.501], [9.058, 6.115, 8.358], [4.078, 0.265, 12.539], [5.565, 9.463, 7.281], [1.804, 0.98, 8.405], [0.45, 4.445, 9.056], [3.583, 2.873, 5.626], [0.832, 9.074, 6.287], [8.878, 1.391, 9.585], [8.568, 6.41, 6.847], [1.869, 10.369, 9.601], [7.041, 9.083, 7.843], [3.903, 4.361, 7.923], [0.21, 6.753, 10.321], [1.005, 6.893, 7.96], [4.42, 4.039, 6.408], [9.868, 6.897, 5.958], [8.785, 7.867, 11.486], [5.69, 2.462, 11.197], [9.535, 0.22, 5.279], [8.294, 2.97, 7.908], [0.026, 0.722, 11.453], [6.395, 8.216, 12.078], [8.001, 0.454, 5.812], [0.483, 0.132, 6.014], [3.167, 1.306, 5.834], [6.786, 10.088, 5.074], [8.024, 4.979, 6.225], [4.98, 7.866, 12.794], [8.528, 3.794, 10.577], [7.862, 4.021, 12.067], [7.524, 7.674, 7.089], [7.779, 2.079, 5.633], [0.487, 0.898, 7.46], [7.036, 8.803, 9.464], [8.855, 4.176, 13.274], [7.997, 10.326, 7.341], [5.934, 3.531, 6.615], [3.774, 6.914, 6.045], [8.02, 2.731, 9.465], [1.409, 10.406, 11.172], [4.898, 1.079, 11.361], [7.532, 3.424, 6.557], [4.749, 3.812, 11.326], [3.947, 5.738, 8.796], [5.308, 9.598, 5.684], [4.627, 8.132, 5.333], [0.841, 7.464, 6.436], [4.285, 0.281, 5.267], [6.43, 2.474, 9.74], [7.951, 10.284, 11.433], [0.967, 8.85, 11.613], [9.254, 0.25, 10.578], [4.343, 5.45, 5.58], [0.07, 5.975, 8.911], [5.324, 5.354, 11.265], [6.871, 2.703, 12.308], [4.069, 9.125, 12.301], [2.724, 5.29, 9.79], [4.998, 7.722, 14.37], [6.837, 5.292, 11.842], [1.712, 0.873, 5.202], [1.717, 3.866, 9.964], [4.481, 6.432, 12.144], [3.719, 3.119, 21.92], [6.338, 8.293, 18.715], [7.258, 3.528, 18.221], [8.919, 8.366, 23.874], [1.247, 6.277, 16.468], [10.216, 3.115, 23.502], [2.305, 8.367, 22.401], [4.968, 3.115, 23.504], [6.44, 10.115, 22.112], [0.18, 1.611, 17.089], [0.49, 8.171, 16.528], [8.968, 6.614, 21.916], [8.753, 10.09, 19.61], [8.919, 1.368, 23.874], [10.216, 6.614, 23.502], [10.217, 10.114, 23.503], [7.553, 1.365, 22.399], [1.178, 4.151, 18.758], [2.682, 6.278, 15.097], [6.743, 5.342, 17.604], [0.254, 4.497, 16.931], [8.968, 10.114, 21.917], [3.67, 8.368, 23.878], [9.409, 4.374, 15.244], [3.015, 7.611, 17.484], [3.67, 4.872, 23.878], [2.304, 4.868, 22.403], [3.227, 6.505, 19.297], [6.042, 7.581, 16.883], [0.86, 4.865, 23.924], [3.67, 1.368, 23.877], [8.92, 4.867, 23.875], [1.191, 6.617, 22.113], [10.147, 8.561, 19.816], [8.97, 3.115, 21.916], [6.113, 8.364, 23.922], [10.134, 2.568, 18.784], [6.441, 3.115, 22.113], [7.672, 8.372, 20.318], [4.967, 10.114, 23.503], [1.04, 8.751, 18.316], [2.493, 8.447, 20.147], [6.112, 1.365, 23.925], [0.775, 6.639, 18.694], [1.19, 3.115, 22.115], [1.191, 10.117, 22.114], [7.554, 4.865, 22.399], [4.933, 9.514, 19.403], [2.303, 1.366, 22.403], [9.33, 6.621, 19.829], [5.165, 5.002, 16.415], [7.553, 8.366, 22.399], [4.354, 6.742, 16.089], [7.673, 5.03, 20.353], [7.909, 1.374, 20.261], [3.719, 10.116, 21.919], [4.967, 6.614, 23.502], [6.44, 6.615, 22.112], [3.719, 6.618, 21.918], [2.538, 10.198, 18.23], [2.738, 1.151, 20.331], [0.862, 8.366, 23.926], [7.507, 9.793, 18.137], [5.189, 6.355, 19.046], [8.55, 3.29, 19.757], [1.961, 2.448, 17.898], [7.833, 5.183, 15.946], [0.862, 1.364, 23.926], [2.44, 4.877, 20.258], [6.112, 4.864, 23.924], [8.072, 6.767, 18.303], [10.099, 4.751, 19.916], [4.716, 3.011, 19.496], [4.422, 0.768, 13.973], [3.373, 10.082, 19.917], [0.008, 5.962, 14.855], [9.499, 2.37, 15.715], [2.501, 2.939, 13.95], [1.688, 0.898, 15.949], [2.478, 0.527, 12.175], [10.192, 10.42, 18.097], [2.078, 9.195, 14.525], [3.095, 1.149, 17.114], [8.308, 8.014, 15.372], [1.643, 6.083, 12.612], [2.689, 5.174, 17.772], [6.425, 1.987, 15.553]]}, "structure_after_r2SCAN": {"cell_angstrom": [10.5, 10.5, 29.0], "elements": "O Si O Si O O O O O O Si O Si O O O O Si O Si O O O Si O O Si O O O O Si Si Si O O Si O Si O O O O O O O Si Si Si O Si O Si Si O Si O O O O Si O Si Si O O O O O O Si O O Hf O O Hf Hf Hf Hf O Hf O O Hf O Hf Hf Hf Hf O Hf O O O Hf O O Hf Hf O O O O O O O O O O O Hf Hf O O O O O Hf O Hf Hf O Hf Hf O O O Hf O O O O O O O Hf O O O O O O O Rb O Ge O O Rb O O O Rb Ge Rb Rb O Rb", "tags": "011100111010010010100100011001100000111000110001110100000111101111111011211212222112122221111221122112222122121211212221211211122221121111121211111111111111111", "positions_angstrom": [[3.092, 1.121, 7.44], [10.237, 8.188, 10.783], [5.286, 5.892, 9.701], [7.504, 8.8, 11.035], [2.183, 6.984, 5.648], [3.866, 6.94, 7.689], [1.911, 2.405, 9.223], [9.819, 9.401, 9.756], [1.512, 3.728, 11.503], [9.058, 6.115, 8.358], [4.11, 0.264, 12.626], [5.565, 9.463, 7.281], [1.804, 0.98, 8.405], [0.468, 4.447, 9.029], [3.583, 2.873, 5.626], [0.832, 9.074, 6.287], [9.013, 1.443, 9.6], [8.568, 6.41, 6.847], [1.896, 10.35, 9.581], [7.041, 9.083, 7.843], [3.903, 4.361, 7.923], [0.193, 6.736, 10.331], [1.005, 6.893, 7.96], [4.42, 4.039, 6.408], [9.868, 6.897, 5.958], [8.816, 7.925, 11.524], [5.764, 2.453, 11.252], [9.535, 0.22, 5.279], [8.294, 2.97, 7.908], [0.083, 0.678, 11.483], [6.39, 8.264, 12.018], [8.001, 0.454, 5.812], [0.483, 0.132, 6.014], [3.167, 1.306, 5.834], [6.786, 10.088, 5.074], [8.024, 4.979, 6.225], [5.06, 7.825, 12.836], [8.553, 3.834, 10.561], [7.884, 4.112, 12.028], [7.524, 7.674, 7.089], [7.779, 2.079, 5.633], [0.487, 0.898, 7.46], [7.064, 8.812, 9.456], [8.867, 4.395, 13.231], [7.997, 10.326, 7.341], [5.934, 3.531, 6.615], [3.774, 6.914, 6.045], [8.076, 2.73, 9.47], [1.464, 10.372, 11.153], [5.013, 1.056, 11.495], [7.532, 3.424, 6.557], [4.797, 3.794, 11.341], [3.947, 5.738, 8.796], [5.308, 9.598, 5.684], [4.627, 8.132, 5.333], [0.841, 7.464, 6.436], [4.285, 0.281, 5.267], [6.506, 2.408, 9.801], [7.975, 10.333, 11.391], [1.025, 8.82, 11.601], [9.314, 0.26, 10.57], [4.343, 5.45, 5.58], [0.07, 5.974, 8.908], [5.326, 5.358, 11.241], [6.942, 2.777, 12.355], [4.093, 9.108, 12.538], [2.742, 5.29, 9.806], [5.294, 7.542, 14.38], [6.844, 5.352, 11.801], [1.712, 0.873, 5.202], [1.709, 3.869, 9.97], [4.492, 6.442, 12.128], [3.804, 3.298, 21.967], [6.596, 8.624, 18.657], [7.413, 3.579, 18.24], [9.004, 8.545, 23.921], [1.308, 6.402, 16.442], [10.301, 3.293, 23.549], [2.39, 8.546, 22.448], [5.053, 3.294, 23.551], [6.524, 10.294, 22.159], [-0.129, 2.304, 17.007], [0.581, 8.315, 16.55], [9.053, 6.793, 21.964], [9.066, 10.335, 19.702], [9.004, 1.547, 23.921], [10.301, 6.793, 23.549], [10.302, 10.293, 23.55], [7.638, 1.544, 22.446], [1.174, 4.519, 18.9], [2.764, 6.67, 15.169], [6.864, 5.419, 17.85], [0.355, 4.247, 16.751], [9.053, 10.293, 21.964], [3.755, 8.547, 23.925], [9.321, 4.591, 15.172], [3.004, 7.772, 17.65], [3.754, 5.05, 23.925], [2.388, 5.047, 22.45], [3.414, 6.67, 19.355], [5.907, 8.205, 16.875], [0.945, 5.044, 23.972], [3.754, 1.547, 23.924], [9.004, 5.046, 23.922], [1.276, 6.796, 22.16], [10.335, 8.696, 19.794], [9.054, 3.294, 21.963], [6.198, 8.543, 23.969], [10.21, 2.862, 18.902], [6.526, 3.293, 22.16], [7.875, 8.608, 20.353], [5.052, 10.293, 23.55], [1.205, 8.852, 18.301], [2.668, 8.6, 20.176], [6.197, 1.544, 23.972], [0.627, 6.643, 18.576], [1.275, 3.294, 22.162], [1.276, 10.296, 22.161], [7.639, 5.044, 22.446], [5.208, 9.754, 19.541], [2.388, 1.545, 22.45], [9.328, 6.848, 19.868], [5.307, 5.223, 16.607], [7.638, 8.544, 22.446], [4.488, 6.949, 16.202], [7.63, 5.228, 20.28], [8.034, 1.533, 20.314], [3.804, 10.295, 21.966], [5.052, 6.793, 23.55], [6.524, 6.794, 22.159], [3.804, 6.797, 21.965], [3.024, 10.132, 17.964], [2.802, 1.148, 20.156], [0.946, 8.544, 23.973], [7.895, 10.047, 18.166], [5.319, 6.567, 18.983], [8.608, 3.468, 19.879], [2.247, 2.867, 18.172], [7.916, 5.448, 16.112], [0.946, 1.543, 23.973], [2.522, 5.079, 20.305], [6.197, 5.043, 23.971], [8.061, 7.032, 18.309], [10.104, 4.99, 20.104], [4.791, 3.133, 19.567], [4.333, 0.851, 14.052], [3.653, 10.145, 20.135], [0.053, 6.1, 14.899], [9.087, 2.558, 15.614], [2.412, 2.926, 13.816], [1.484, 1.354, 16.148], [2.547, 0.512, 12.133], [10.736, 10.837, 18.235], [2.013, 9.501, 14.587], [2.203, 1.151, 17.763], [8.245, 8.17, 15.269], [1.719, 6.14, 12.598], [2.698, 5.39, 17.806], [6.259, 2.228, 15.505]]}, "run_times": ["melt and quench of 2 cells with the learned potential PET-MAD, 64 runs (159 atoms): 2,054 to 6,371 s each on 4 vCPUs (AMD EPYC, Intel Xeon).", "r²SCAN relaxation, 125 runs (159 atoms): 105 to 773 s each on 16 vCPUs (AMD EPYC, Intel Xeon).", "HSE06 single point, 4 runs (159 atoms): 440 to 1,208 s each on 16 vCPUs (AMD EPYC, Intel Xeon)."]}